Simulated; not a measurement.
{"material": "amorphous In₇₄Si₂₆ oxide", "nominal_atomic_percent": {"In": 28.14, "O": 61.98, "Si": 9.89}, "how_its_cells_were_made": "The learned potential PET-MAD-S 1.6 cooled 6 melts of about 100 atoms (starting temperature 3400 to 4000 K) at 76 to 88 K/ps, with its pressure corrected to DFT's, to 45% of their starting temperature, and then to 300 K in a few ps. VASP, in r²SCAN+rVV10 without spin, then relaxed each glass's atoms and volume at 0 K. Springs kept the hot anions from pairing. So fast a quench leaves more disorder than a real glass has, and the composition may really crystallise or unmix.", "cell": "Number 2 of 6. One cell's values scatter about the glass's.", "atoms_in_the_cell": {"In": 28, "O": 62, "Si": 10}, "structure": {"method": "A learned potential's quench, last relaxed in r²SCAN+rVV10 by our DFT code.", "cubic_cell_side_angstrom": 10.934, "positions_angstrom": {"In": [[2.9, 6.0, 9.79], [3.71, 8.56, 4.25], [5.15, 8.0, 7.84], [1.95, 8.86, 7.8], [7.14, 9.54, 2.76], [9.62, 3.35, 9.62], [9.85, 1.12, 1.87], [3.13, 4.78, 6.69], [6.01, 4.54, 0.87], [6.23, 5.74, 5.53], [1.48, 1.07, 10.07], [6.56, 2.87, 3.53], [4.06, 0.83, 7.28], [9.13, 8.29, 5.98], [2.15, 9.96, 1.45], [8.2, 7.22, 0.64], [7.74, 5.66, 8.55], [1.0, 6.83, 4.88], [4.84, 10.21, 10.32], [7.02, 2.34, 7.08], [3.92, 2.18, 1.66], [0.8, 6.5, 1.64], [0.99, 10.54, 4.86], [10.92, 8.42, 10.33], [3.47, 5.42, 3.34], [10.04, 0.33, 7.79], [8.88, 5.29, 3.87], [0.71, 3.54, 4.04]], "O": [[7.94, 6.72, 5.02], [9.73, 3.74, 5.04], [4.62, 6.25, 0.4], [3.83, 4.47, 8.68], [2.25, 7.14, 3.23], [8.21, 10.51, 8.26], [10.79, 5.64, 3.35], [4.8, 1.64, 3.73], [0.4, 8.66, 1.73], [3.01, 1.9, 8.88], [10.9, 2.94, 2.15], [7.84, 3.54, 8.56], [8.5, 1.84, 3.72], [6.02, 6.1, 7.56], [8.8, 8.37, 2.41], [8.2, 7.88, 7.86], [0.49, 0.19, 0.75], [10.47, 6.5, 6.31], [10.11, 6.69, 0.36], [3.97, 8.83, 0.81], [6.3, 8.86, 9.33], [7.89, 0.12, 1.61], [9.79, 5.33, 8.59], [8.79, 8.85, 10.28], [10.28, 10.55, 3.26], [3.79, 2.89, 5.95], [3.89, 9.98, 8.38], [6.39, 0.59, 10.38], [10.83, 1.83, 8.87], [3.3, 7.25, 8.19], [1.81, 7.29, 10.88], [2.12, 2.52, 0.57], [0.33, 7.58, 8.44], [2.44, 2.4, 3.54], [10.54, 8.31, 4.31], [7.36, 5.59, 10.62], [4.66, 3.23, 10.74], [3.46, 0.4, 0.5], [4.7, 4.04, 2.49], [5.94, 0.46, 6.24], [6.37, 2.29, 1.48], [0.06, 1.58, 4.92], [2.44, 10.05, 3.44], [8.69, 2.02, 0.19], [0.21, 4.15, 10.74], [8.84, 1.57, 6.43], [7.32, 4.74, 2.66], [4.79, 7.22, 2.9], [2.9, 0.59, 5.55], [4.24, 5.97, 5.3], [1.94, 4.9, 4.96], [10.72, 9.86, 6.48], [6.75, 3.69, 5.46], [1.91, 4.73, 1.8], [5.33, 2.27, 8.25], [5.26, 8.78, 5.96], [2.15, 8.53, 5.75], [5.46, 9.99, 3.84], [7.7, 9.65, 5.02], [1.42, 5.26, 7.88], [0.95, 10.07, 9.2], [6.42, 8.19, 1.21]], "Si": [[7.28, 1.26, 0.58], [6.15, 10.04, 5.36], [1.02, 3.57, 1.05], [0.05, 6.1, 7.82], [3.49, 1.9, 4.68], [9.44, 2.12, 5.02], [7.9, 9.11, 8.94], [10.22, 8.99, 2.88], [4.89, 7.58, 1.31], [4.23, 2.97, 9.22]]}}, "density": {"method": "The volume that VASP's r²SCAN+rVV10 gave after the learned potential's quench.", "known_error": "It was 4% from the measured density (root mean square) in 45 oxide glasses and dense films.", "g_per_cm3": 5.7}, "thermal_conductivity": {"method": "Calculated by the harmonic theory of Allen and Feldman, in r²SCAN+rVV10 without spin, by our plane-wave PAW DFT code. That relaxed the cell's atoms again at its volume, to 0.003 eV/Å, and found its force constants by perturbation theory, at 500 eV and Γ. They were interpolated to 4×4×4 wavevectors, with the long-ranged forces of the Born charges. A mode's diffusivity sums its couplings to the others by the heat flux, and we gave that sum's delta function a Gaussian's standard deviation of 1.1 meV, which is four spacings of the lower half of the modes. The modes have Bose–Einstein statistics, and the structure is frozen at every temperature. Anharmonicity, the long free paths of sound waves, any electrons' heat and a film's interfaces are left out.", "known_error": "It usually reads low, and it failed its check on films. For about 55 bulk oxide glasses at room temperature, it gave a median 0.8 of the measured value, and 0.65 to 1.1 for eight in ten. About a quarter of those were measured as diffusivities, which we multiplied by our own heat capacities. For 19 oxide and nitride films the median was 0.8 too, but that range was 0.5 to 1.6, and it predicted the changes between one laboratory's films no better than assuming none. In–Zn and In–Ga–Zn oxides read 0.45 to 0.75, and no oxide of Hf or Zr could be checked. Other temperatures are nearly unchecked, and the cold values can be much lower still, as Si₃N₄'s was at 100 K.", "at_300_k_w_per_m_k": 0.644, "along_x_y_and_z_at_300_k_w_per_m_k": [0.687, 0.576, 0.668], "by_temperature_w_per_m_k": {"100 K": 0.386, "150 K": 0.493, "200 K": 0.562, "250 K": 0.61, "300 K": 0.644, "400 K": 0.687, "500 K": 0.712, "600 K": 0.727}}, "dielectric_response": {"method": "Perturbation theory in r²SCAN+rVV10 by our DFT code, on a shifted 2×2×2 mesh, with the ions' part from the harmonic modes at Γ. One soft mode can dominate that part in a cell.", "known_error": "These weren't themselves checked against measurements. In 356 oxide cells both constants were a median 2% above those of a method in VASP, whose static constant erred by about 25% against measured oxides. That one was 1.6 to 1.8 times too high for five of nine films with much La or Zr, and only 0.4 to 0.6 of the four highest measured constants, those of Nb₂O₅, SrTa₂O₆, LaLuO₃ and a bismuth borate.", "electronic_dielectric_constant": 3.74, "static_dielectric_constant": 13.1, "mean_born_charges_e": {"In": 3.25, "O": -1.98, "Si": 3.19}}, "run_times": ["r²SCAN+rVV10 relaxation, perturbation theory with a field and Allen–Feldman sums in our DFT code (100 atoms): 598 s on 16 vCPUs (AMD EPYC)."]}